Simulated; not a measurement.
{"material": "AlN with Li on 16.7% of the cation sites and V on 16.7% of the cation sites, stress-free", "series": ["AlN with 8 Li on cation sites and 8 X on cation sites, in a cell of 48 formula units, stress-free: the element X changes", "AlN with n Li on cation sites and n V on cation sites, in a cell of 48 formula units, stress-free: the number n changes"], "method": "Plane-wave PAW DFT in our DFT code, with static nuclei, in a neutral periodic cell of 48 formula units, Al32Li8V8N48. Structures were searched with the learned potential PET-MAD, which also proposed the steps, and relaxed on r²SCAN+rVV10's forces at the k-point (¼, ¼, ¼). Values in r²SCAN, PBEsol and LDA are each relaxed again in that functional, on its own lattice, and HSE06's are single points on the r²SCAN+rVV10 structures. Energies, gaps and charges are taken on four k-points that include Γ, after a search for lower electronic states, which also tries spin in the main method, and in the others if the gap is narrow. A gap is between the last filled and the first empty level there, a defect's included. The smooth cutoff is centred at 570 eV, or 510 eV in HSE06. The cell's size and c/a are free, and it keeps its hexagonal shape. The cations are in one fixed quasi-random arrangement. Coordinations are Hoppe's effective ones, with their weighted bond lengths. The dopants' and vacancies' sites aren't searched again in the reversed state, so it can differ in energy.", "known_errors": ["The checks against measurements give mean differences, for r²SCAN+rVV10 unless another method is named. Our marks were set beforehand. A value's is in brackets, and changes between compositions or stresses have to be within 50% of their size, with 80% going the right way.", "The polarisation, against the remanent one of AlScN, AlBN, AlYN, AlGdN, GaScN and ZnMgO films: 7% off on 15 values (mark 10%); the changes are 37% off; 6 of 6 go the right way. This met our marks.", "The steepest slope of a uniform reversal's energy against its polarisation, in stress-free cells, against alloy films' coercive fields: 4.0 times as large on 9 values (mark 50%). This missed our marks. In clamped AlScN it's 6 times. Films switch by nuclei and moving walls.", "That slope's relative changes, against those of coercive fields: the changes are 39% off; 12 of 14 go the right way. This met our marks.", "Barriers have no measured values. Other dopants weren't checked, nor the effects of vacancies.", "VASP's r²SCAN+rVV10 differs by 1% on 6 barriers (of 228 meV per formula unit on average).", "In undoped crystals, on 24 barriers (of 409 meV per formula unit on average), the differences from the RPA are 3% for r²SCAN+rVV10, 4% for r²SCAN, 8% for PBEsol, 4% for LDA and 2% for HSE06.", "The free path is searched twice, the second time harder, and the lower sound one is kept. ", "Our DFT code warns that the Berry phases' mesh is coarse, but 2×2×4 k-points changed 7 polarisations by 0.2% at most.", "Another quasi-random arrangement of the dopants changed 12 uniform barriers by 4% on average, and 19 meV per formula unit at most."], "doubts": ["Some of these results are doubtful; see the notes after them."], "starting_state": {"r²SCAN+rVV10": {"a_A": 3.153, "c_A": 4.932, "c_over_a": 1.564, "mean_u": 0.3976, "least_and_most_buckling_of_a_column_A": [-0.09, 0.66], "volume_per_cation_site_A3": 21.23, "by_element": {"Al": {"coordination": 3.9, "bond_A": 1.883, "bader_charge_e": 2.5}, "Li": {"coordination": 3.6, "bond_A": 2.021, "bader_charge_e": 0.88}, "V": {"coordination": 3.7, "bond_A": 1.819, "bader_charge_e": 1.96}, "N": {"coordination": 3.7, "bond_A": 1.882, "bader_charge_e": -2.14}}, "moment_muB": 2.0}, "gap_eV": {"r²SCAN+rVV10": 0.05, "HSE06": 0.66}}, "uniform_reversal": {"by the layered hexagonal structure": {"motion": "Each buckled layer flattens, and buckles the other way.", "no_band_to_a_reversed_state": "In r²SCAN+rVV10 the reversed state had 1 of its 24 columns turn back. It ended with a mean buckling of 0.49 Å the reversed way, 2 columns flat, and its atoms 0.28 Å rms sideways from their sites."}}, "notes_on_the_results": {"doubts": ["The search for electronic states lowered the wurtzite phase by 0.47 eV a cell in r²SCAN+rVV10, 0.49 eV a cell in r²SCAN, 0.17 eV a cell in PBEsol, 0.06 eV a cell in LDA and 1.12 eV a cell in HSE06. The lower energy is used, but the atoms weren't relaxed again in that state.", "In r²SCAN+rVV10 the wurtzite phase has almost no gap, for which these k-points are few."]}, "run_times": ["one route's r²SCAN+rVV10 relaxations and elastic bands in our DFT code, with starts and steps from PET-MAD (96 atoms): 519 s on 8 vCPUs (AMD EPYC).", "r²SCAN+rVV10 single points in our DFT code, with a search for lower electronic states and Bader charges (96 atoms): 4,207 s on 8 vCPUs (Intel Xeon).", "the phases, bands and saddle relaxed again in r²SCAN, in our DFT code, with steps from PET-MAD (96 atoms): 208 s on 8 vCPUs (Intel Xeon).", "r²SCAN single points in our DFT code, with a search for lower electronic states (96 atoms): 1,734 s on 8 vCPUs (AMD EPYC).", "the phases, bands and saddle relaxed again in PBEsol, in our DFT code, with steps from PET-MAD (96 atoms): 484 s on 8 vCPUs (Intel Xeon).", "PBEsol single points in our DFT code, with a search for lower electronic states (96 atoms): 757 s on 8 vCPUs (Intel Xeon).", "the phases, bands and saddle relaxed again in LDA, in our DFT code, with steps from PET-MAD (96 atoms): 832 s on 8 vCPUs (Intel Xeon).", "LDA single points in our DFT code, with a search for lower electronic states (96 atoms): 542 s on 8 vCPUs (AMD EPYC).", "HSE06 single points in our DFT code, with a search for lower electronic states (96 atoms): 203 s on one H100."]}